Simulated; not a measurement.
{"formula": "Ba3ZrTi2O9", "space_group": "P-3m1", "property": "Bader charges", "method": {"name": "r²SCAN, with Bader's analysis of the density", "program": "our DFT code", "known_error": "In our tests on over 100 crystals, our DFT code's and VASP's mean charges of an element differed by 0.01 e in the median, and by about 0.3 e at most, in perchlorates, where our DFT code's match a calculation with all the electrons."}, "notes": ["A Bader charge is not an oxidation state: in a salt it's usually smaller, and in an alloy it also counts how the atoms share the space.", "Our own script averages the atoms' charges, and gives any maximum of the density on a bond between two like atoms of a non-metal or metalloid to those atoms.", "The remaining notes are on the crystal's structure and ground state.", "The gap in r²SCAN is typically 20 to 30% too narrow, by our tests."], "structure": {"cell": {"a": 5.742, "c": 7.042}, "sites": [["Ba", "1a", 0, 0, 0], ["Ba", "2d", "1/3", "2/3", 0.3275], ["Zr", "1b", 0, 0, 0.5], ["Ti", "2d", "1/3", "2/3", 0.8375], ["O", "3e", 0.5, 0, 0], ["O", "6i", 0.1719, 0.8281, 0.674]], "relaxed_in": "r²SCAN", "starting_structure": "a calculated one from the Alexandria database"}, "values": {"mean_charges_e": {"Ba": 1.57, "Zr": 2.61, "Ti": 2.34, "O": -1.33}, "mean_basin_volumes_Å3": {"Ba": 20.9, "Zr": 9.8, "Ti": 7.0, "O": 12.7}}, "ground_state": {"method": "r²SCAN", "program": "our DFT code", "energy_above_hull_meV_per_atom": 6, "magnetic_order": "none"}, "run_times": {"this_property": ["Our DFT code, r²SCAN single point with Bader charges (15 atoms, 243 k-points): 18 s on 4 vCPUs (AMD EPYC)."]}}